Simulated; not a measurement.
{"formula": "ScRu2Ge2", "space_group": "I4/mmm", "property": "relaxed structure and formation energy", "method": {"name": "r²SCAN", "program": "dft", "known_error": "On alloys and other crystals with few anions or none in our tests, it missed measured formation enthalpies by 0.05 eV per atom and volumes by 1.5% on average. Its competing phases and elements may have used any of our builds. Put on one zero, their energies agreed within 0.13 meV per atom in nine of ten, but about one magnetic run in fifty ended in another state."}, "notes": ["A learned potential took the relaxation's first steps, and DFT finished it. No distortion of lower symmetry was looked for, except any that an order of spins or orbitals brings, so the crystal may be unstable against one.", "The hull is built from a list of measured and predicted phases of these elements, in the same method. Most of those were relaxed by a learned potential and then loosely by DFT, which in a few left the potential's cell as it was.", "In our tests the cohesive energies of 22 transition metals missed by 0.4 eV per atom on average, and a compound carries its elements' errors in proportion.", "The states at the Fermi level are averaged over about 0.1 eV.", "The formation energy is relative to hcp Sc (ferromagnetic in r²SCAN, unlike the real metal; the moments lower that metal by about 40 meV per Sc atom), hcp Ru and diamond Ge.", "Our list of phases has no other structure of this formula, so none was compared."], "values": {"formation_energy_eV_per_atom": -0.543, "energy_above_hull_meV_per_atom": 75, "cohesive_energy_eV_per_atom": 5.42, "band_gap_eV": 0.0, "states_at_fermi_level_per_eV_per_atom": 0.51, "unenhanced_sommerfeld_coefficient_mJ_per_K2_per_mol_of_atoms": 1.21, "density_g_per_cm3": 7.74, "volume_Å3_per_atom": 16.83, "magnetic_order": "none", "dimensions_of_bonding": 3, "is_polar": false, "nearest_neighbours_Å": {"Ru–Ge": 2.4, "Sc–Ru": 3.18}, "neighbours": {"Sc": "8 Ru at 3.18 Å and 8 Ge at 3.21 Å", "Ru": "4 Ge at 2.40 Å, 4 Ru at 2.97 Å and 4 Sc at 3.18 Å [distorted cuboctahedron]", "Ge": "4 Ru at 2.40 Å, 1 Ge at 2.45 Å and 4 Sc at 3.21 Å"}, "lowest_mixture_of_other_formulas": [{"formula": "ScRuGe", "space_group": "P-62m", "share_of_atoms": 0.6, "formation_energy_eV_per_atom": -0.849, "structure_is_from": "the Materials Project"}, {"formula": "Ru2Ge3", "space_group": "Pbcn", "share_of_atoms": 0.333, "formation_energy_eV_per_atom": -0.326, "structure_is_from": "the Materials Project"}, {"formula": "Ru", "share_of_atoms": 0.067}], "energy_above_that_mixture_meV_per_atom": 75}, "structure": {"cell": {"a": 4.194, "c": 9.568}, "sites": [["Sc", "2a", 0, 0, 0], ["Ru", "4d", 0, 0.5, 0.25], ["Ge", "4e", 0, 0, 0.3718]], "relaxed_in": "r²SCAN", "before_relaxation": {"source": "a calculated one from the Open Quantum Materials Database", "space_group": "I4/mmm", "cell": {"a": 4.209, "c": 9.699}, "sites": [["Sc", "2a", 0, 0, 0], ["Ru", "4d", 0, 0.5, 0.25], ["Ge", "4e", 0, 0, 0.3732]]}}, "notes_on_the_results": {"notes": ["The relaxed crystal is itself among the listed phases, one built by analogy with a form of YRu₂Ge₂.", "No lower state came from starting with parallel or opposed spins."]}, "run_times": {"relaxation_and_ground_state": ["The learned potential PET-MAD, first guess at the structure, which DFT may not use (5 atoms): 12 s on 4 vCPUs (AMD EPYC).", "r²SCAN single point, 13 runs: from 5 s (5 atoms, 392 k-points, light settings) to 31 s (10 atoms, 216 k-points, spin-polarised, light settings) on 4 vCPUs (Intel Xeon), summing to 3.0 min.", "r²SCAN relaxation (5 atoms, 512 k-points, 5 steps): 14 s on 4 vCPUs (Intel Xeon).", "r²SCAN relaxation (5 atoms, 1,152 k-points, 4 steps): 5 s on 16 vCPUs (AMD EPYC).", "r²SCAN single point with band energies (5 atoms, 512 k-points, bands at 284 k-points): 25 s on 4 vCPUs (Intel Xeon).", "Together these used 17 vCPU-minutes."]}}